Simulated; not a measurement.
{"formula": "AuCH5SBr3", "space_group": "P1", "property": "Mössbauer parameters", "of": {"nucleus": "197Au"}, "method": {"name": "r²SCAN+rVV10", "program": "dft", "known_error": "Those of linear gold(I) were 11 to 38% too small, and those of square-planar gold(III) up to 1.9 mm/s off, most of all where the measured one is near zero."}, "notes": ["Spin–orbit coupling is left out, which can move the gradients at and beside Au. In our tests it moved some heavy elements' by next to nothing, and Bi's in Bi₂Se₃ by over half."], "caution": "The crystal's structure or ground state is in some doubt; see the notes after the results.", "values": {"sites": {"Au1": {"isomer_shift_mm_per_s": null, "quadrupole_splitting_mm_per_s": -2.21, "Vzz_1e21_V_per_m2": -20.8, "asymmetry": 0.08, "Vzz_axis": "towards a neighbouring Br"}, "Au2": {"isomer_shift_mm_per_s": null, "quadrupole_splitting_mm_per_s": -2.2, "Vzz_1e21_V_per_m2": -20.6, "asymmetry": 0.15, "Vzz_axis": "towards a neighbouring Br"}}}, "structure": {"cell": {"a": 5.328, "b": 8.065, "c": 8.595, "alpha": 87.66, "beta": 95.49, "gamma": 96.76}, "sites": [["Au", "1a", 0, 0, 0], ["Au", "1a", -0.0099, 0.512, 0.5033], ["C", "1a", 0.3631, 0.0668, 0.4696], ["C", "1a", 0.5877, 0.5203, 0.9227], ["H", "1a", 0.214, -0.0239, 0.4181], ["H", "1a", 0.3072, 0.1225, 0.5721], ["H", "1a", 0.2198, 0.5713, 0.0529], ["H", "1a", 0.4864, 0.4638, 0.8187], ["H", "1a", 0.5279, 0.8535, 0.6369], ["H", "1a", 0.4221, 0.1611, 0.3825], ["H", "1a", 0.6197, 0.6555, 0.9104], ["H", "1a", 0.5309, 0.5588, 0.1929], ["H", "1a", 0.7637, 0.4654, 0.9516], ["H", "1a", 0.7703, 0.0643, 0.6263], ["S", "1a", 0.3963, 0.4613, 0.0812], ["S", "1a", 0.6322, 0.9534, 0.5231], ["Br", "1a", -0.0146, 0.7685, 0.1941], ["Br", "1a", 0.0717, 0.7224, 0.7077], ["Br", "1a", 0.5001, 0.999, 0.9995], ["Br", "1a", 0.4901, 0.514, 0.5004], ["Br", "1a", 0.9102, 0.3, 0.3009], ["Br", "1a", 1.0115, 0.2296, 0.8023]], "relaxed_in": "r²SCAN+rVV10", "starting_structure": "a calculated one from the Alexandria database"}, "ground_state": {"method": "r²SCAN+rVV10", "program": "dft", "energy_above_hull_meV_per_atom": 0, "magnetic_order": "none"}, "notes_on_the_results": {"notes": ["The parameters are for atoms at rest. Velocities are for the γ ray of 77.3 keV. The splitting has the sign of eQVzz, for the ground level's tabulated quadrupole moment Q of +547 mb (Stone, IAEA, INDC(NDS)-0833, 2021). A site's number counts its element's sites in the structure's order.", "At Au1 the isomer shift comes out as −0.24 mm/s.", "At Au2 the isomer shift comes out as −0.35 mm/s.", "By Löwdin's projections in the DFT code, Au1's d orbitals hold 9.54 electrons, and dxy + dx²−y² − (dxz + dyz)/2 − dz² is +0.21, with z along the axis of Vzz; Au2's d orbitals hold 9.53 electrons, and dxy + dx²−y² − (dxz + dyz)/2 − dz² is +0.21, with z along the axis of Vzz. These counts move charge from anions to cations, so they compare only between sites with like neighbours, and to about 0.03 electron. A positive imbalance makes Vzz more positive, but uneven p orbitals, which aren't counted, often outweigh it.", "The isomer shift is against a source in Pt, from the density at the nucleus by a straight line that is fitted to the measured shifts of 12 sites. It misses those by nearly a fifth of their range, so the shift isn't given as a value.", "The remaining notes are on the crystal's structure and ground state.", "The crystal's relaxation moved far from the starting structure.", "The ground state's Fermi level lies about 1.2 eV below a gap of about 1.1 eV, with 2 holes between them for every 22 atoms."]}, "run_times": {"this_property": ["r²SCAN+rVV10 single point with electric field gradients (22 atoms, 576 k-points): 92 s on 16 vCPUs (Intel Xeon).", "r²SCAN+rVV10 single point with electric field gradients on a coarser k-mesh as a check (22 atoms, 280 k-points): 2.5 min on 4 vCPUs (Intel Xeon).", "r²SCAN+rVV10 single point (22 atoms, 252 k-points): 46 s on 16 vCPUs (Intel Xeon).", "Together these used 47 vCPU-minutes."]}}